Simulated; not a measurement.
{"formula": "Sr8Mg2Ag", "space_group": "C2/m", "property": "Bader charges", "method": {"name": "r²SCAN, with Bader's analysis of the density", "program": "our DFT code", "known_error": "In our tests on over 100 crystals, our DFT code's and VASP's mean charges of an element differed by 0.01 e in the median, and by about 0.3 e at most, in perchlorates, where our DFT code's match a calculation with all the electrons."}, "notes": ["Sites are numbered by element in the order of the structure's list, and are given only where an element's atoms differ by 0.05 e or more.", "A Bader charge is not an oxidation state: in a salt it's usually smaller, and in an alloy it also counts how the atoms share the space.", "Our own script averages the atoms' charges, and gives any maximum of the density on a bond between two like atoms of a non-metal or metalloid to those atoms.", "Electrons between the atoms, as in an electride, count as an atom's unless the density has a maximum there."], "values": {"mean_charges_e": {"Sr": 0.96, "Mg": -2.49, "Ag": -2.66}, "charges_of_unlike_sites_e": {"Sr1": 0.9, "Sr2": 1.02, "Sr3": 0.96, "Sr4": 0.95}, "mean_basin_volumes_Å3": {"Sr": 31.9, "Mg": 78.8, "Ag": 69.1}}, "structure": {"cell": {"a": 20.96, "b": 6.056, "c": 7.956, "beta": 107.53}, "sites": [["Sr", "4i", 0.0934, 0, 0.4306], ["Sr", "4i", 0.1507, 0, 0.9612], ["Sr", "4i", 0.2926, 0, 0.7032], ["Sr", "4i", 0.4782, 0, 0.2153], ["Mg", "4i", 0.3166, 0, 0.2765], ["Ag", "2a", 0, 0, 0]], "relaxed_in": "r²SCAN", "starting_structure": "a calculated one from the Alexandria database"}, "ground_state": {"method": "r²SCAN", "program": "our DFT code", "energy_above_hull_meV_per_atom": 61, "magnetic_order": "none"}, "run_times": {"this_property": ["Our DFT code, r²SCAN single point with Bader charges (11 atoms, 200 k-points): 12 s on 16 vCPUs (AMD EPYC)."]}}